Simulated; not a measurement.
{"formula": "IrPt2", "space_group": "P-3m1", "property": "relaxed structure and formation energy", "method": {"name": "r²SCAN", "program": "dft", "known_error": "On alloys and other crystals with few anions or none in our tests, it missed measured formation enthalpies by 0.05 eV per atom and volumes by 1.5% on average. Its competing phases and elements may have used any of our builds. Put on one zero, their energies agreed within 0.13 meV per atom in nine of ten, but about one magnetic run in fifty ended in another state."}, "notes": ["A learned potential took the relaxation's first steps, and DFT finished it. No distortion of lower symmetry was looked for, except any that an order of spins or orbitals brings, so the crystal may be unstable against one.", "The values with spin–orbit coupling rest on a further run, with no atom moved. All the others leave it out.", "The hull is built from a list of measured and predicted phases of these elements, in the same method. Most of those were relaxed by a learned potential and then loosely by DFT, which in a few left the potential's cell as it was.", "In our tests the cohesive energies of 22 transition metals missed by 0.4 eV per atom on average, and a compound carries its elements' errors in proportion.", "The states at the Fermi level are averaged over about 0.1 eV.", "The formation energy is relative to fcc Ir and fcc Pt.", "Our list of phases has no other structure of this formula, so none was compared."], "values": {"formation_energy_eV_per_atom": 0.062, "energy_above_hull_meV_per_atom": 62, "cohesive_energy_eV_per_atom": 6.1, "band_gap_eV": 0.0, "states_at_fermi_level_per_eV_per_atom": 1.46, "unenhanced_sommerfeld_coefficient_mJ_per_K2_per_mol_of_atoms": 3.44, "density_g_per_cm3": 21.61, "volume_Å3_per_atom": 14.92, "magnetic_order": "none", "formation_energy_with_spin_orbit_eV_per_atom": 0.061, "band_gap_with_spin_orbit_eV": 0.0, "states_at_fermi_level_with_spin_orbit_per_eV_per_atom": 1.42, "dimensions_of_bonding": 3, "is_polar": false, "nearest_neighbours_Å": {"Ir–Pt": 2.73}, "neighbours": {"Ir": "6 Pt at 2.73 Å and 6 Ir at 2.77 Å [cuboctahedron]", "Pt": "3 Ir at 2.73 Å and 9 Pt (6 at 2.77 and 3 at 2.80 Å) [cuboctahedron]"}, "lowest_mixture_of_other_formulas": [{"formula": "Pt", "share_of_atoms": 0.667}, {"formula": "Ir", "share_of_atoms": 0.333}], "energy_above_that_mixture_meV_per_atom": 62}, "structure": {"cell": {"a": 2.773, "c": 6.719}, "sites": [["Ir", "1a", 0, 0, 0], ["Pt", "2d", "1/3", "2/3", 0.3287]], "relaxed_in": "r²SCAN", "before_relaxation": {"source": "a calculated one from the Alexandria database", "space_group": "P-3m1", "cell": {"a": 2.797, "c": 6.767}, "sites": [["Ir", "1a", 0, 0, 0], ["Pt", "2d", "1/3", "2/3", 0.3286]]}}, "notes_on_the_results": {"notes": ["No lower state came from starting with parallel or opposed spins."]}, "run_times": {"relaxation_and_ground_state": ["The learned potential PET-MAD, first guess at the structure, which DFT may not use (3 atoms): 17 s on 4 vCPUs (AMD EPYC).", "r²SCAN single point, 15 runs: from 3 s (3 atoms, 972 k-points, light settings) to 15 s (6 atoms, 576 k-points, spin-polarised, light settings) on 4 vCPUs, summing to 1.9 min.", "r²SCAN relaxation, 2 runs (3 atoms): 7 s (882 k-points, 4 steps) and 52 s (4,608 k-points, 5 steps) on 4 vCPUs (Intel Xeon).", "r²SCAN single point with band energies (3 atoms, 1,125 k-points, bands at 449 k-points): 6 s on 4 vCPUs (AMD EPYC).", "r²SCAN single point with density of states (3 atoms, 3,087 k-points): 9 s on 4 vCPUs (AMD EPYC).", "r²SCAN+SOC single point with density of states (3 atoms, 3,087 k-points): 60 s on 4 vCPUs (Intel Xeon Platinum 8259CL).", "Together these used 18 vCPU-minutes."]}}